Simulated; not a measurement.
{"formula": "La2Cu5Al5", "space_group": "Pmmm", "property": "optical response and colour of a metal", "method": {"name": "r²SCAN", "program": "dft", "known_error": "In our tests on 21 metals, its reflectance near 633 nm missed the measured one by 4 percentage points in the median, but by 19 to 28 in copper, TiN and AuAl₂, and in an earlier test by 38 in VN."}, "notes": ["The spectrum is that of independent particles, without local fields or spin–orbit coupling. The free electrons' damping isn't calculated, but taken as 0.1 eV. The transitions between bands are smeared by 0.1 eV, and their lifetimes, which would smooth peaks and dips, are left out.", "A reflectance is a flat surface's at normal incidence, and the colour is that of its mirror reflection in daylight. They and ε are means over polarisations. The film is free-standing and has that mean ε, and the sunlight is AM1.5G. The sphere is far smaller than the wavelength, and a value for a range is a mean over photon energy.", "r²SCAN puts the filled d bands of Cu too high, so any transitions from them begin too low, in a true metal by some tenths of an eV. r²SCAN misplaces the f levels of La, so the transitions from or to them are unreliable.", "The lowest plasmon is taken as the first energy at which ε₁ rises through zero with an ε₂ under 2, or under 5 if that zero is sharp. The strongest peak of energy loss can lie far higher. Over 8 eV ε₁ often grazes zero, so the plasmon can be many eV wide, and another zero could have counted. Its energy hasn't been tested against measurement."], "structure": {"cell": {"a": 4.145, "b": 5.405, "c": 9.239}, "sites": [["La", "1a", 0, 0, 0], ["La", "1g", 0, 0.5, 0.5], ["Cu", "1d", 0.5, 0, 0.5], ["Cu", "2q", 0, 0, 0.3376], ["Cu", "2r", 0, 0.5, 0.1671], ["Al", "1f", 0.5, 0.5, 0], ["Al", "4v", 0.5, 0.2484, 0.2593]], "relaxed_in": "r²SCAN", "starting_structure": "a calculated one from the Alexandria database"}, "values": {"unscreened_plasma_energy_of_free_electrons_eV": 4.45, "least_unscreened_plasma_energy_over_polarisations_eV": 4.17, "polarisation_of_plasmon_and_onset": "none, as they are those of the mean ε", "lowest_plasmon_eV": 14.02, "interband_onset_eV": null, "reflectance_percent": {"450 nm": 59, "550 nm": 59, "633 nm": 58, "650 nm": 58}, "permittivity_at_633_nm": {"ε1": -1.8, "ε2": 24}, "interband_ε2": {"0.5 eV": 33, "0.75 eV": 20, "1 eV": 19, "1.25 eV": 23, "1.5 eV": 28, "2 eV": 23, "3 eV": 13, "5 eV": 9.2}, "plasmonic_quality_−ε1/ε2_at_633_nm": 0.08, "colour_CIELAB": {"L*": 81, "a*": 0, "b*": 0, "C*": 1}, "sunlight_absorbed_by_an_opaque_piece_percent": 41, "daylight_through_a_10_nm_film_percent": 19, "width_of_hyperbolic_range_eV": 0.0, "absorption_of_a_small_sphere_in_water_um2_per_um3": {"400 to 700 nm": 14, "700 to 1350 nm": 5.1}, "mean_interband_ε2_from_800_to_2500_nm": 23}, "ground_state": {"method": "r²SCAN", "program": "dft", "energy_above_hull_meV_per_atom": 0, "magnetic_order": "none"}, "notes_on_the_results": {"notes": ["The free electrons' plasma energy is 4.45 eV (4.6 along a, 4.6 along b and 4.2 along c). The mean ε₁ first rises through zero at 1.05 eV, but with an ε₂ of 21 that is too damped to count as a plasmon. The lowest zero that is sharp, or has little loss, is the plasmon at 14.02 eV.", "Up to 8 eV, the mean ε₂ of the transitions between bands has a local peak of 29 at 1.6 eV. It is already over 1 at 0.3 eV, the lowest energy that is looked at, so no onset is given. A clear window, in which it stays under 1 just above the plasmon, is looked for only where the plasmon lies under 5 eV.", "At 633 nm, by axis, ε is 2.6 + 20i along a, −5.0 + 26i along b and −3.2 + 27i along c. Depending on the polarisation, it reflects 51% along a, 62% along b and 60% along c, a contrast of 10 points by the unrounded values.", "The absorption of a small sphere of it in water has no strong, clear peak between 0.5 and 5 eV, but rises to 58 μm² per μm³ by 5 eV. The sphere's plasmon needs ε₁ near −3.5 and a small ε₂.", "From 1.79 eV to 2.28 eV, ε₁ is negative for one polarisation and positive for another, and that is the widest of several such stretches. But to count as hyperbolic it has to be larger in size than ε₂ in both, and no such range is 0.05 eV wide. Within that stretch it comes nearest at 2.14 eV, where ε is 5.7 + 24i along a, −5.4 + 23i along b and −3.8 + 23i along c."]}, "run_times": {"this_property": ["r²SCAN single point with independent-particle optics (12 atoms, 288 k-points, 86 empty bands, k·p interpolation between the k-points): 43 min on 4 vCPUs (AMD EPYC)."]}}